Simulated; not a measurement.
{"formula": "KSrB5O9", "space_group": "P2_1/c", "property": "effective masses", "method": {"name": "r²SCAN without spin–orbit coupling or phonons, as the bare bands' conductivity masses, averaged over each edge's carriers at 300 K", "program": "The DFT code and BoltzTraP2 26.3.1", "known_error": "We have no test on bands as narrow as its holes', whose masses depend strongly on the functional, and whose real carriers often hop as small polarons, while in our tests the electrons' masses of 12 semiconductors were 8% off HSE06's."}, "notes": ["A carrier's mass is the harmonic mean over directions.", "The distance to the next band is the least at one k-point, among the states within 0.1 eV of the edge.", "A density-of-states mass gives the effective density of states at 300 K, and can lie under the conductivity mass where a band isn't parabolic.", "Coordinates of k are in the reciprocal axes of the conventional cell.", "The remaining notes are on the crystal's structure and ground state.", "The gap in r²SCAN is typically 20 to 30% too narrow, by our tests."], "values": {"electron_mass_mₑ": 0.63, "electron_masses_by_direction_mₑ": {"along b": 0.52, "at 3° from [101]": 0.67, "at 26° from a": 0.74}, "electron_density_of_states_mass_mₑ": 0.63, "effective_density_of_conduction_states_at_300_K_per_cm3": 1.3e+19, "conduction_bottom_at": "Γ", "distance_to_the_next_conduction_band_eV": 0.44, "hole_mass_mₑ": 6.9, "hole_masses_by_direction_mₑ": {"at 4° from c": 4.2, "along b": 7.2, "at 4° from the normal to the bc plane": 16}, "hole_density_of_states_mass_mₑ": 5.2, "effective_density_of_valence_states_at_300_K_per_cm3": 3e+20, "valence_top_at": "zone-boundary point k = (0.5, 0, 0)", "distance_to_the_next_valence_band_eV": 0.0}, "structure": {"cell": {"a": 6.677, "b": 7.956, "c": 14.246, "beta": 93.11}, "sites": [["K", "4e", 0.0004, 0.1538, 0.399], ["Sr", "4e", 0.4221, 0.5155, 0.739], ["B", "4e", 0.0356, 0.2161, 0.6724], ["B", "4e", 0.1177, 0.5057, 0.3067], ["B", "4e", 0.3086, 0.723, 0.3966], ["B", "4e", 0.331, 0.1952, 0.5644], ["B", "4e", 0.4388, 0.713, 0.062], ["O", "4e", 0.055, 0.0998, 0.1962], ["O", "4e", 0.1372, 0.1774, 0.5857], ["O", "4e", 0.1414, 0.1326, 0.7525], ["O", "4e", 0.1725, 0.6671, 0.8412], ["O", "4e", 0.2802, 0.548, 0.3644], ["O", "4e", 0.2915, 0.7355, 0.497], ["O", "4e", 0.373, 0.1709, 0.4718], ["O", "4e", 0.4086, 0.7016, 0.1537], ["O", "4e", 0.4807, 0.2351, 0.6304]], "relaxed_in": "r²SCAN", "starting_structure": "a measured one from the Crystallography Open Database"}, "ground_state": {"method": "r²SCAN", "program": "dft", "energy_above_hull_meV_per_atom": 0, "magnetic_order": "none"}, "run_times": {"this_property": ["r²SCAN single point with band energies, 6 runs (64 atoms, 18 k-points): from 20 s (bands at 26 k-points) to 2.0 min (bands at 320 k-points) on 16 vCPUs (AMD EPYC), summing to 7.6 min.", "BoltzTraP2, band interpolation and Boltzmann transport (64 atoms, 12 bands, 449 irreducible k-points): 12 s on 4 vCPUs (AMD EPYC).", "Together these used 2.0 vCPU-hours."]}}